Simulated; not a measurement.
{"material": "amorphous Ta₆₈Si₁₃Ti₁₃Ga₆ oxide", "family": "optical oxide films and glasses", "design": {"base": "Ta", "second": "Si", "second_percent": 13, "third": "Ti", "third_percent": 13, "fourth": "Ga", "fourth_percent": 6}, "nominal_atomic_percent": {"Ga": 1.81, "O": 69.79, "Si": 3.93, "Ta": 20.54, "Ti": 3.93}, "method": "One cell of this glass, which learned potentials quenched from the melt and DFT then relaxed. One cell's values scatter about the glass's. Springs kept the hot anions from pairing. So fast a quench leaves more disorder than a real glass has, and the composition may really crystallise or unmix. VASP then calculated the cells in r²SCAN+rVV10 at one k-point, without spin. A cell counts as relaxed if no force is over 0.15 eV/Å. A learned potential proposes how the ions follow a strain or a field, and directions in which it slides are pinned. That can leave one cell's modulus a fifth too high. The moduli are Voigt's averages, an upper bound. Neighbours are counted within 1.32 times the cation's usual distance to its three nearest anions, and their means are over the cations. The mean bond length averages each kind of bond's median. The formation energy is from the elements' crystals and molecules, whose runs had their own cutoff and k-meshes, with no correction. The electrons' responses are plain r²SCAN's. The spectrum is of independent electrons on a finer mesh, with the empty bands raised by HSE06's shift. Tauc's line is fitted where α is 30,000 to 200,000 per cm, and no gap is given where it ends well below the cells' lowest transitions. The index is at 633 nm, from ε∞ in a finite field, with that spectrum's dispersion.", "check_against_measurements": {"summary": "Against measurements on dense films and bulk glasses of oxides and oxynitrides, this method's mean error, and its root-mean-square error in a change, were: density 1% low and 5% (45 cases); Young's modulus 18% low and 21% (29 cases); index 1% high and 3% (34 cases); dielectric constant κ 3% low and 37% (76 cases); Tauc gap 13% low and 23% (31 cases, and 1 with no value). Over amorphous materials of all sorts, they were 1% high and 2% for 50 bond lengths, and 1% high and 13% for 53 coordination numbers. No formation energy or thermal conductivity was compared.", "properties": {"density": {"bar": "met", "least_change_taken_as_resolved": "12%"}, "Young's modulus": {"bar": "missed, with an error in a change of 21% (23% among films), against a bar of 11% and 64% for predicting no change", "least_change_taken_as_resolved": "26%"}, "refractive index": {"bar": "missed, with an error in a change of 4.1% among films, against a bar of 3.5% and 19% for predicting no change", "least_change_taken_as_resolved": "7%"}, "dielectric constant κ": {"bar": "missed, with an error in a change of 37% (45% among films), against a bar of 15% and 90% for predicting no change", "least_change_taken_as_resolved": "57%"}, "Tauc gap": {"bar": "missed, with an error in a change of 23%, against a bar of 9% and 39% for predicting no change", "least_change_taken_as_resolved": "26%"}, "mean bond length": {"bar": "missed, with an error in a change of 2.7% among films, against a bar of 2% and 22% for predicting no change", "least_change_taken_as_resolved": "4%"}, "mean coordination number": {"bar": "missed, with an error in a change of 13% (15% among films), against a bar of 10% and 69% for predicting no change", "least_change_taken_as_resolved": "17%"}}}, "atoms_in_the_cell": {"Ga": 2, "O": 69, "Si": 4, "Ta": 20, "Ti": 4}, "density_g_per_cm3": 5.915, "youngs_modulus_gpa": 75.859, "mean_coordination": 5.167, "mean_bond_length_angstrom": 1.896, "formation_energy_ev_per_atom": -2.987, "static_dielectric_constant": 13.302, "refractive_index": 1.968, "tauc_gap_ev": 4.774, "bulk_modulus_gpa": 55.584, "shear_modulus_gpa": 29.806, "electronic_dielectric_constant": 3.729, "hse06_gap_between_levels_at_gamma_ev": 4.506, "failures": [], "structure_from_the_learned_potential": {"cubic_cell_side_angstrom": 11.377, "positions_angstrom": {"Ga": [[5.425, 3.802, 5.298], [10.178, 11.113, 6.532]], "O": [[10.688, 1.48, 0.887], [10.194, 3.105, 3.888], [0.082, 10.756, 8.975], [7.045, 9.379, 6.334], [2.236, 7.917, 1.934], [6.412, 8.923, 1.821], [4.794, 10.665, 5.905], [5.29, 3.403, 3.493], [8.799, 4.973, 7.316], [2.004, 2.553, 7.708], [4.48, 10.108, 2.718], [5.141, 9.44, 8.246], [4.625, 6.564, 0.801], [3.097, 7.38, 8.536], [9.747, 2.924, 10.168], [11.051, 7.977, 3.28], [1.484, 5.654, 7.26], [8.022, 2.654, 8.226], [0.428, 7.66, 11.258], [1.317, 2.906, 3.056], [9.993, 0.39, 3.368], [1.927, 5.552, 10.256], [10.278, 5.914, 1.085], [4.519, 9.087, 10.649], [5.348, 6.583, 9.525], [1.859, 9.22, 10.159], [8.87, 7.506, 6.494], [7.087, 7.244, 11.177], [5.685, 0.818, 3.588], [6.375, 5.235, 5.868], [3.51, 4.046, 5.192], [7.223, 7.302, 4.536], [7.543, 8.274, 8.586], [3.216, 1.474, 4.328], [0.122, 7.895, 8.371], [8.553, 7.616, 2.152], [2.503, 10.15, 4.433], [7.813, 1.984, 2.529], [3.084, 10.468, 0.747], [8.746, 0.733, 5.77], [3.912, 2.238, 1.752], [6.72, 5.671, 1.971], [7.452, 4.841, 10.099], [2.246, 9.329, 7.351], [6.612, 0.191, 7.591], [9.086, 5.557, 4.22], [6.265, 3.509, 0.816], [0.743, 1.819, 10.088], [0.174, 5.281, 3.363], [5.708, 0.51, 0.863], [3.008, 4.928, 2.546], [2.814, 0.003, 8.787], [4.517, 4.544, 10.632], [0.301, 3.922, 0.22], [1.345, 7.754, 5.45], [7.698, 2.845, 5.186], [9.377, 9.892, 7.617], [6.862, 9.788, 10.969], [10.309, 5.464, 9.591], [0.744, 10.182, 2.43], [11.365, 0.995, 7.047], [4.694, 7.147, 3.465], [0.016, 10.251, 0.149], [9.037, 10.322, 1.366], [0.805, 3.768, 5.449], [3.776, 4.597, 7.868], [9.451, 8.696, 10.546], [11.078, 10.105, 5.298], [5.55, 2.471, 6.552]], "Si": [[11.044, 2.525, 11.085], [0.285, 3.78, 3.925], [8.274, 8.803, 7.235], [5.869, 10.247, 7.018]], "Ta": [[6.058, 5.286, 0.099], [8.23, 8.818, 0.614], [8.833, 4.224, 9.088], [8.904, 1.799, 4.016], [8.097, 5.928, 5.765], [1.205, 0.955, 8.499], [3.215, 3.117, 3.204], [0.9, 9.202, 4.313], [10.131, 6.469, 2.852], [0.143, 5.744, 10.954], [5.057, 10.159, 0.906], [11.186, 9.12, 9.784], [3.601, 5.659, 9.344], [5.909, 2.084, 2.062], [6.494, 7.277, 2.879], [2.247, 4.065, 6.658], [1.621, 9.335, 0.806], [6.116, 8.291, 9.807], [4.141, 11.227, 4.235], [7.255, 1.798, 6.797]], "Ti": [[3.518, 6.601, 2.19], [3.176, 9.532, 8.823], [1.568, 7.549, 7.29], [10.602, 11.223, 1.703]]}}, "structure_relaxed_by_dft": {"cubic_cell_side_angstrom": 11.319, "positions_angstrom": {"Ga": [[5.522, 3.689, 5.224], [10.149, 11.053, 6.473]], "O": [[10.618, 1.502, 0.865], [10.182, 3.064, 4.089], [0.112, 10.689, 8.895], [7.048, 9.309, 6.251], [2.143, 7.977, 2.147], [6.371, 8.879, 1.771], [4.8, 10.602, 5.859], [5.303, 3.406, 3.394], [8.753, 4.92, 7.239], [2.123, 2.464, 7.611], [4.49, 10.044, 2.685], [5.13, 9.322, 8.152], [4.679, 6.727, 0.986], [3.177, 7.431, 8.473], [9.701, 2.906, 10.058], [10.911, 7.94, 3.291], [1.789, 5.598, 7.485], [7.872, 2.648, 8.231], [0.422, 7.671, 11.306], [1.306, 2.912, 3.127], [9.868, 0.4, 3.362], [1.876, 5.646, 10.202], [10.157, 5.88, 1.068], [4.464, 9.045, 10.52], [5.29, 6.502, 9.534], [1.84, 9.156, 10.126], [8.864, 7.431, 6.373], [7.051, 7.203, 11.094], [5.708, 0.821, 3.539], [6.283, 5.202, 5.91], [3.583, 4.019, 5.115], [7.123, 7.204, 4.442], [7.519, 8.15, 8.485], [3.231, 1.481, 4.316], [0.154, 7.8, 8.348], [8.45, 7.57, 2.135], [2.51, 10.096, 4.386], [7.799, 2.114, 2.478], [3.054, 10.396, 0.742], [8.674, 0.752, 5.769], [3.885, 2.211, 1.731], [6.693, 5.586, 1.913], [7.362, 4.835, 10.027], [2.206, 9.3, 7.32], [6.59, 0.121, 7.62], [8.952, 5.422, 4.139], [6.171, 3.476, 0.68], [0.768, 1.827, 10.0], [0.126, 5.263, 3.358], [5.706, 0.501, 0.817], [2.982, 4.926, 2.495], [2.866, 11.314, 8.763], [4.296, 4.665, 10.698], [0.302, 3.918, 0.197], [1.386, 7.635, 5.409], [7.546, 2.847, 5.167], [9.363, 9.801, 7.563], [6.802, 9.716, 10.85], [10.219, 5.468, 9.548], [0.679, 10.176, 2.434], [0.006, 1.015, 6.99], [4.605, 7.068, 3.59], [11.314, 10.236, 0.137], [8.948, 10.298, 1.33], [0.892, 3.934, 5.514], [3.987, 4.45, 7.849], [9.405, 8.624, 10.485], [11.065, 10.013, 5.264], [5.451, 2.338, 6.489]], "Si": [[10.987, 2.523, 10.988], [0.304, 3.806, 4.017], [8.271, 8.706, 7.15], [5.868, 10.153, 6.956]], "Ta": [[5.962, 5.304, 0.053], [8.172, 8.755, 0.607], [8.753, 4.22, 9.018], [8.821, 1.83, 4.017], [8.0, 5.869, 5.686], [1.242, 0.934, 8.432], [3.212, 3.12, 3.185], [0.932, 9.104, 4.251], [10.003, 6.419, 2.84], [0.11, 5.733, 10.913], [5.02, 10.109, 0.857], [11.133, 9.064, 9.725], [3.51, 5.643, 9.196], [5.899, 2.104, 1.98], [6.345, 7.198, 2.786], [2.432, 4.021, 6.658], [1.557, 9.286, 0.839], [6.078, 8.238, 9.701], [4.156, 11.182, 4.19], [7.172, 1.736, 6.811]], "Ti": [[3.443, 6.632, 2.285], [3.18, 9.488, 8.823], [1.613, 7.54, 7.245], [10.499, 11.196, 1.698]]}}, "run_times": ["melt and quench on the learned potential PET-MAD-S 1.6 (with VASP's single points, to correct its pressure), 6 runs (99 to 103 atoms): 4,525 to 6,183 s each on 4 vCPUs (AMD EPYC, Intel Xeon).", "r²SCAN+rVV10 relaxation in VASP, 6 runs (99 to 103 atoms): 1,113 to 4,307 s each on 16 vCPUs (AMD EPYC, Intel Xeon).", "r²SCAN response to a field in VASP, 4 runs (99 to 100 atoms): 1,209 to 3,255 s each on 16 vCPUs (AMD EPYC, Intel Xeon).", "r²SCAN response to a field in VASP (again, by damped steps, as the Born charges had missed their sum rule), 3 runs (99 to 100 atoms): 1,756 to 2,871 s each on 16 vCPUs (AMD EPYC, Intel Xeon).", "r²SCAN+rVV10 force constants in VASP, 4 runs (99 to 100 atoms): 1,026 to 1,586 s each on 16 vCPUs (AMD EPYC, Intel Xeon).", "r²SCAN+rVV10 elastic constants in VASP, 6 runs (99 to 103 atoms): 1,699 to 2,711 s each on 16 vCPUs (AMD EPYC, Intel Xeon).", "HSE06 levels in VASP, 4 runs (99 to 100 atoms): 226 to 337 s each on 16 vCPUs (AMD EPYC, Intel Xeon).", "r²SCAN optical spectrum in VASP, 4 runs (99 to 100 atoms): 489 to 1,766 s each on 16 vCPUs (AMD EPYC, Intel Xeon)."]}